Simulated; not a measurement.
{"formula": "Mg2Pt5Ga", "space_group": "Pbam", "property": "plasma frequency and Fermi velocity", "method": {"name": "r²SCAN", "program": "The DFT code and BoltzTraP2 26.3.1", "known_error": "In our tests on 28 metals, its plasma frequencies missed the measured ones by 13% in the median and were mostly too high, most of all in the magnets Fe and FeSn, at 1.7 and 2.6 times the measured."}, "notes": ["BoltzTraP2 interpolated the bands from 1035 irreducible k-points. The sums over the Fermi surface are at 300 K, without spin–orbit coupling. The plasma frequency is Drude's, unscreened. All electrons are taken to have one mean free path λ, which isn't calculated. Correlations that make electrons heavier are left out."], "values": {"plasma_frequency_eV": 3.64, "rms_fermi_velocity_1e5_m_per_s": 4.4, "resistivity_times_mean_free_path_1e-16_ohm_m2": 18.7, "lowest_plasma_frequency_eV": 3.48, "highest_plasma_frequency_eV": 3.83, "resistivity_times_mean_free_path_along_best_axis_1e-16_ohm_m2": 18.5, "resistivity_times_mean_free_path_along_worst_axis_1e-16_ohm_m2": 19.0}, "structure": {"cell": {"a": 5.5, "b": 10.846, "c": 4.025}, "sites": [["Mg", "4g", 0.1959, 0.1385, 0], ["Pt", "2b", 0, 0, 0.5], ["Pt", "4g", 0.2043, 0.3908, 0], ["Pt", "4h", 0.0482, 0.7427, 0.5], ["Ga", "2d", 0, 0.5, 0.5]], "relaxed_in": "r²SCAN", "starting_structure": "a calculated one from the Alexandria database"}, "ground_state": {"method": "r²SCAN", "program": "dft", "energy_above_hull_meV_per_atom": 0, "magnetic_order": "none"}, "notes_on_the_results": {"notes": ["The plasma frequency is 3.83 eV along b, 3.60 along a and 3.48 along c, with a root mean square of 3.64. On their own k-mesh, these sums have 0.39 states per eV and atom at the Fermi level.", "The resistivity times λ is 18.5 × 10⁻¹⁶ Ω m² along a, 18.6 along b and 19.0 along c, with a harmonic mean of 18.7."]}, "run_times": {"this_property": ["r²SCAN single point with band energies, 8 runs (16 atoms, 180 k-points): from 19 s (bands at 64 k-points) to 68 s (bands at 320 k-points) on 16 vCPUs (Intel Xeon), summing to 6.3 min.", "BoltzTraP2, band interpolation and Boltzmann transport, 4 runs (16 atoms): from 6 s (7 bands, 64 irreducible k-points) to 14 s (8 bands, 1,035 irreducible k-points) on 4 vCPUs (AMD EPYC), summing to 34 s.", "Together these used 1.7 vCPU-hours."]}}